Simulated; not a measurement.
{"formula": "LaMnCuSi2", "space_group": "I-4m2", "property": "electric field gradients and quadrupole couplings", "method": {"name": "r²SCAN", "program": "dft", "known_error": "In our tests on 74 crystals, none a known magnet or with a U, 83 quadrupole couplings lay typically 10% from the measured ones, but small ones can be far off, and in four salts with nearly degenerate d orbitals Fe's Mössbauer splittings were mostly 1.6 to 3 times too large."}, "notes": ["The gradients are for atoms at rest. Vzz is the tensor's principal value of largest size. A coupling is the size of eQVzz/h, for the isotope's tabulated quadrupole moment Q (Stone, IAEA, INDC(NDS)-0833, 2021).", "The gradients are those of the magnetic state, whose order, uneven filling of the orbitals or slight distortion can give a site a gradient or an asymmetry that the structure's symmetry forbids. Where it makes a site's atoms differ, the largest is given. An NQR line leaves out the hyperfine field of that order, which would split it.", "The remaining notes are on the crystal's structure and ground state.", "r²SCAN can give a metal moments that are too large, or that the real one lacks, and can choose the wrong order."], "caution": "Some of these results are doubtful; see the notes after them.", "values": {"sites": {"La": {"Vzz_1e21_V_per_m2": 2.77, "asymmetry": 0.0, "isotope": "139La", "quadrupole_coupling_size_MHz": 13.8, "highest_NQR_line_MHz": 2.96}, "Mn": {"Vzz_1e21_V_per_m2": -2.14, "asymmetry": 0.0, "isotope": "55Mn", "quadrupole_coupling_size_MHz": 17.1, "highest_NQR_line_MHz": 5.12}, "Cu": {"Vzz_1e21_V_per_m2": -0.05, "asymmetry": 0.0, "Vzz_axis": "along c", "isotope": "63Cu", "quadrupole_coupling_size_MHz": 0.269, "highest_NQR_line_MHz": 0.134}, "Si": {"Vzz_1e21_V_per_m2": -2.93, "asymmetry": 0.89}}}, "structure": {"cell": {"a": 4.176, "c": 10.239}, "sites": [["La", "2a", 0, 0, 0], ["Mn", "2c", 0, 0.5, 0.25], ["Cu", "2d", 0, 0.5, 0.75], ["Si", "4e", 0, 0, 0.3796]], "relaxed_in": "r²SCAN", "starting_structure": "a calculated one from the Open Quantum Materials Database"}, "ground_state": {"method": "r²SCAN", "program": "dft", "energy_above_hull_meV_per_atom": 22, "magnetic_order": "ferromagnetic"}, "notes_on_the_results": {"notes": ["By Löwdin's projections, Cu's d orbitals hold 9.69 electrons, and dxy + dx²−y² − (dxz + dyz)/2 − dz² is 0.00, with z along the axis of Vzz. These counts move charge from anions to cations, so they compare only between sites with like neighbours, and to about 0.03 electron. A positive imbalance makes Vzz more positive, but uneven p orbitals, which aren't counted, often outweigh it.", "At La, Mn and Si, a coarser mesh of k-points may change the gradient by up to a quarter, or by 0.04 × 10²¹ V/m² where it is small.", "Where the asymmetry is near 1, Vzz's sign and axis say little."]}, "run_times": {"this_property": ["r²SCAN single point with electric field gradients (5 atoms, 4,608 k-points, spin-polarised): 50 s on 16 vCPUs (AMD EPYC).", "r²SCAN single point with electric field gradients (5 atoms, 2,025 k-points, spin-polarised): 99 s on 4 vCPUs (AMD EPYC).", "r²SCAN single point (5 atoms, 972 k-points, spin-polarised): 56 s on 4 vCPUs (AMD EPYC).", "Together these used 24 vCPU-minutes."]}}